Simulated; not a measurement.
{"formula": "Sr2V2O4(SeO3)3", "space_group": "P2_1/c", "property": "refractive index and optical absorption", "method": {"name": "r²SCAN by independent particles, moved to HSE06's gap, without excitons, local fields, phonons or spin–orbit coupling", "program": "dft", "known_error": "In our tests on 54 crystals with direct gaps over 1.2 eV, it missed the refractive index measured below the gap by 3% on average, while Abbe numbers were about a quarter too high, and absorption near the edge was often only half the measured."}, "notes": ["The onsets share the error of HSE06's gap. In our tests on 25 oxides of early transition metals to which it gave 2 to 4 eV, HSE06 missed the measured gap, mostly an edge of absorption, by 0.4 eV on average, and was usually too wide.", "Coordinates of k are in the reciprocal axes of the conventional cell.", "The remaining notes are on the crystal's structure and ground state.", "In our tests on thirteen oxides of pentavalent V, the gap in r²SCAN was from 13% narrower than the measured one to 30% wider, and more often wider."], "structure": {"cell": {"a": 14.836, "b": 9.741, "c": 8.42, "beta": 96.82}, "sites": [["Sr", "4e", 0.0409, 0.183, 0.1443], ["Sr", "4e", 0.3522, 0.2198, 0.5934], ["V", "4e", 0.1349, 0.5061, 0.0415], ["V", "4e", 0.4167, 0.5552, 0.4032], ["Se", "4e", 0.1463, 0.6757, 0.7096], ["Se", "4e", 0.2121, 0.0399, 0.9049], ["Se", "4e", 0.4189, 0.5442, 0.7984], ["O", "4e", 0.0624, 0.5903, 0.5996], ["O", "4e", 0.0684, 0.1087, 0.44], ["O", "4e", 0.1087, 0.6607, 0.8965], ["O", "4e", 0.1118, 0.656, 0.1958], ["O", "4e", 0.1374, 0.0992, 0.7404], ["O", "4e", 0.192, 0.1539, 0.0445], ["O", "4e", 0.2379, 0.0195, 0.5061], ["O", "4e", 0.3124, 0.1045, 0.8541], ["O", "4e", 0.3515, 0.6666, 0.3081], ["O", "4e", 0.3654, 0.5587, 0.6056], ["O", "4e", 0.3982, 0.1201, 0.3348], ["O", "4e", 0.4658, 0.0438, 0.7272], ["O", "4e", 0.485, 0.132, 0.0335]], "relaxed_in": "r²SCAN", "starting_structure": "a measured one from the Crystallography Open Database"}, "values": {"refractive_index_at_long_wavelengths": 1.9, "electronic_permittivity": 3.61, "refractive_index_at_589_nm": 1.95, "refractive_index_at_589_nm_by_polarisation": {"along b": 1.89, "at 26° from c": 1.92, "at 33° from a": 2.03}, "birefringence_at_long_wavelengths": 0.127, "birefringence_at_589_nm": 0.142, "abbe_number": 27, "onset_of_direct_absorption_at_1_per_μm_eV": 4.34, "onset_above_band_gap_eV": 0.35, "onset_of_direct_absorption_at_10_per_μm_eV": 4.71, "direct_absorption_at_589_nm_per_μm": 0, "efficiency_of_an_ideal_solar_cell_0.5_μm_thick_by_direct_absorption_percent": 0.0}, "ground_state": {"method": "r²SCAN", "program": "dft", "energy_above_hull_meV_per_atom": 0, "magnetic_order": "none"}, "notes_on_the_results": {"notes": ["Every transition is moved up by 1.24 eV, which makes the least direct gap 4.04 eV, as in HSE06. The band gap in HSE06 is 3.99 eV, and without phonons nothing is absorbed between the two.", "The transition across r²SCAN's least direct gap, at the zone-boundary point k = (0.5, 0, 0), is forbidden or nearly so: its Kane energy 2|p|²/m is under 0.01 eV. The first transition at that point whose mean Kane energy is 1 eV or more lies 1.08 eV higher.", "Direct absorption that is under 1 per μm, but can still matter in a thick piece, begins at the least direct gap of 4.04 eV.", "Some polarisation reaches 1 per μm at 4.08 eV, and at 4.44 eV all of them do, a spread of 0.36 eV. The first polarisation lies at 33° from a and the last at 15° from a, 48° apart. In between, the strongest absorption falls back to 1.0 per μm, at 4.30 eV.", "Up to 11 eV, the mean ε₂, smoothed by 0.1 eV, has peaks of 2.4 at 5.2 eV, 3.0 at 6.2 eV and 4.3 at 7.6 eV."]}, "run_times": {"this_property": ["HSE06 single point with band energies (80 atoms, 4 k-points, bands at 7 k-points): 1.7 min on 32 vCPUs (AMD EPYC).", "r²SCAN single point with independent-particle optics (80 atoms, 18 k-points, 674 bands, k·p interpolation between the k-points): 2.5 min on 16 vCPUs (AMD EPYC).", "r²SCAN single point with independent-particle optics (80 atoms, 18 k-points, 1 k-point for the optics, 207 empty bands): 1.9 min on 16 vCPUs (AMD EPYC).", "Together these used 2.1 vCPU-hours."]}}